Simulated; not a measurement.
{"formula": "Ba2GeTe2Se2", "space_group": "P2_1/m", "property": "point defect", "of": {"defect": "K on Ba's site", "site": ["Ba", "2e", 0.2292, 0.25, 0.5568]}, "method": {"name": "HSE06 supercell at one k-point, with the atoms held where r²SCAN+rVV10 left them after a search in PBEsol, and corrected for its size", "program": "VASP 6.6.1, with our DFT code for the band gap and the permittivities, and pydefect 0.10.1 for the correction"}, "notes": ["Only the nearest neighbours are listed, so longer bonds may be left out.", "The remaining notes are on the crystal's structure and ground state.", "Without spin–orbit coupling, a narrow gap in r²SCAN+rVV10 of a compound of Sb, Te, Hg or Tl can be too wide as well as too narrow.", "With spin–orbit coupling a gap in r²SCAN+rVV10 is usually too narrow, so it needn't be nearer the real one than the gap without."], "caution": "Some of these results are doubtful; see the notes after them.", "values": {"host_band_gap_eV": 1.55, "stable_charges": [0, -1], "transition_levels": [{"charges": "0/-1", "above_valence_band_eV": null, "below_conduction_band_eV": null}]}, "structure": {"cell": {"a": 7.429, "b": 7.211, "c": 9.296, "beta": 108.36}, "sites": [["Ba", "2e", 0.219, 0.25, 0.0546], ["Ba", "2e", 0.2292, 0.25, 0.5568], ["Ge", "2e", 0.7856, 0.25, 0.1989], ["Te", "2e", 0.6062, 0.25, 0.3955], ["Te", "2e", 0.6144, 0.25, 0.9112], ["Se", "4f", 0.0039, 0.0041, 0.7458]], "relaxed_in": "r²SCAN+rVV10", "starting_structure": "a calculated one from the Materials Project"}, "ground_state": {"method": "r²SCAN+rVV10", "program": "our DFT code", "energy_above_hull_meV_per_atom": 0, "magnetic_order": "none"}, "notes_on_the_results": {"notes": ["Charges from +1 to −1 were calculated, in a supercell of 56 atoms whose images lie 12.3 Å apart. There, at one mean-value k-point, away from Γ, VASP relaxed nine defect structures with PBEsol, and then, with r²SCAN+rVV10, the best at each charge that the defect held. A relaxation stops, often at its first step in the second functional, once it is predicted to gain under 4 meV more in the first or 8 meV in the second, and that gain is counted. One that runs out of steps may have up to 50 meV left. The size correction (after Kumagai and Oba) uses a static permittivity of 11.3 to 14.1 by axis. Of two sites it is on the one that is lowest at a charge of −1, by 0.14 eV in PBEsol. Its other charges were started only there, and on another site its levels may differ.", "VASP then ran HSE06 on two of the defect's structures and on the perfect cell, with the atoms held. Those are the states that were stable in r²SCAN or might become so, and the hybrid hasn't tested any other charge. The valence-band top is the perfect cell's highest level, moved by r²SCAN's step from its k-point to the true top, and the gap of 1.6 eV is HSE06's by our DFT code. These values leave out spin–orbit coupling, which narrows the ground state's gap by 0.11 eV.", "A carrier is widely spread in the hybrid. In so small a cell its exchange with itself and the size correction then make its level too deep, so that isn't settled. In our tests such acceptors came out 0.15 to 0.35 eV deeper than measured.", "As the Fermi level rises through the gap, the defect's charge goes from 0 to −1. (0/−1) isn't settled, and came out 0.05 eV above the valence-band top and 1.51 eV below the conduction-band bottom. No positive state was found to be stable in the gap.", "Counting from the valence-band top, the study from r²SCAN+rVV10's energies, in the same gap, has (0/−1) not settled.", "At a charge of −1, it has 4 Se at 3.32 to 3.38 Å, 4 Te at 3.54 to 3.90 Å and 1 Ge at 3.88 Å, where Ba had 4 Se at 3.30 to 3.35 Å, 4 Te at 3.57 to 3.79 Å and 1 Ge at 3.88 Å. At a charge of 0, with one unpaired electron and 61% of the atoms' spin on six Te, it has 4 Se at 3.33 to 3.38 Å, 4 Te at 3.54 to 3.93 Å and 1 Ge at 3.87 Å, where Ba had 4 Se at 3.30 to 3.35 Å, 4 Te at 3.57 to 3.79 Å and 1 Ge at 3.88 Å.", "At a charge of 0 a carrier has a wide orbital, which in so small a cell gains up to 0.07 eV too much by exchange with itself, so it may be bound that much less. At a charge of 0 the structure wasn't relaxed in the hybrid, and may spread the hole too far in so polar a crystal, so its level may be deeper."], "on_the_method": {"known_error": "Only two deep acceptors' levels were checked, which were 0.06 and 0.13 eV deeper than measured."}}, "run_times": {"this_property": ["Our DFT code, r²SCAN single point (14 atoms, 24 k-points): 16 s on 4 vCPUs (AMD EPYC).", "Our DFT code, r²SCAN single point (14 atoms, 90 k-points): 15 s on 16 vCPUs (AMD EPYC).", "Our DFT code, r²SCAN single point with band energies (14 atoms, 24 k-points, bands at 75 k-points): 16 s on 16 vCPUs (AMD EPYC).", "Our DFT code, r²SCAN single point with band energies (14 atoms, 24 k-points, bands at 22 k-points): 26 s on 4 vCPUs (AMD EPYC).", "Our DFT code, HSE06 single point with band energies (14 atoms, 36 k-points, bands at 3 k-points): 3.2 min on 32 vCPUs (AMD EPYC).", "Our DFT code, r²SCAN single point with band energies (14 atoms, 40 k-points, bands at 4 k-points): 19 s on 4 vCPUs (AMD EPYC).", "Our DFT code, r²SCAN DFPT Γ-point phonons, permittivity and Born charges with their ground state (14 atoms, 60 k-points, further k-points of its own for the field's response): 3.7 min on 16 vCPUs (AMD EPYC).", "pydefect, finite-size charge corrections, 19 runs: 2 to 3 s each on 4 vCPUs, summing to 45 s.", "Its runs, timed or not, include those on the perfect crystal, and the semilocal search for the defect's structures."]}}